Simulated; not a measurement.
{"formula": "C22H12Br4FeO2S16", "space_group": "P1", "property": "relaxed structure and formation energy", "method": {"name": "r²SCAN+rVV10", "program": "dft", "known_error": "On molecular and organic crystals with hydrogen in our tests, none with a Hubbard U, it put 14 formation energies 0.1 eV per atom below their measured enthalpies, and made volumes 5% too small, on average. Its competing phases and elements may have used any of our builds. Put on one zero, their energies agreed within 0.13 meV per atom in nine of ten, but about one magnetic run in fifty ended in another state."}, "notes": ["DFT took every step of the relaxation. No distortion of lower symmetry was looked for, except any that an order of spins or orbitals brings, so the crystal may be unstable against one.", "The hull is built from a list of measured and predicted phases of these elements, in the same method. Most of those were relaxed by a learned potential and then loosely by DFT, which in a few left the potential's cell as it was.", "In our tests the cohesive energies of 22 transition metals missed by 0.4 eV per atom on average, and a compound carries its elements' errors in proportion.", "The states at the Fermi level are averaged over about 0.1 eV.", "The formation energy leaves out zero-point energy, which matters with so much hydrogen.", "The cohesive energy is relative to free atoms, and not to free molecules.", "An organic compound can lie far above the hull and still keep, since its bonds change only over high barriers.", "The groups are judged by their atoms' distances, and leave out bonds to metals.", "A label such as H1 counts that element's sites, in the structure's order.", "Our list of phases has no other structure of this formula, so none was compared.", "Without a U, r²SCAN+rVV10 can turn an insulating salt or complex with moments into a metal.", "r²SCAN+rVV10 can give a metal moments that are too large, or that the real one lacks, and can choose the wrong order."], "caution": "Some of these results are doubtful; see the notes after them.", "values": {"formation_energy_eV_per_atom": 0.008, "energy_above_hull_meV_per_atom": 229, "cohesive_energy_eV_per_atom": 4.61, "band_gap_eV": 0.0, "states_at_fermi_level_per_eV_per_atom": 0.11, "unenhanced_sommerfeld_coefficient_mJ_per_K2_per_mol_of_atoms": 0.27, "density_g_per_cm3": 2.23, "volume_Å3_per_atom": 15.62, "magnetic_order": "ferromagnetic", "kind_of_order_is_decided_in_this_method": false, "net_moment_μB_per_formula_unit": 4.9, "covalent_groups_of_non_metals_per_formula_unit": {"C11H6OS8": 2}, "dimensions_of_bonding": 0, "is_polar": true, "nearest_neighbours_Å": {"H–C": 1.08, "C–O": 1.22, "C–C": 1.34, "C–S": 1.72, "Fe–Br": 2.35}, "neighbours": {"Fe": "4 Br (2 at 2.35 and 2 at 2.36 Å) [FeBr₄ tetrahedron]", "H1, H2, H3, H4, H5, H6, H7, H8, H9, H10, H11 and H12": "1 C at 1.08 to 1.09 Å", "C1 and C2": "1 O at 1.22 Å, 1 C at 1.43 Å (O–C–C 125°) and 1 S at 1.80 Å", "C3, C4, C7, C8, C9, C10, C11, C12, C17 and C18": "1 C at 1.36 to 1.39 Å and 2 S at 1.72 to 1.76 Å", "C5 and C6": "2 C at 1.39 to 1.43 Å (120° apart) and 1 S at 1.73 Å", "C13, C14, C19 and C20": "1 H at 1.08 Å, 1 C at 1.34 Å and 1 S at 1.72 Å (C–C–S 116 to 118°)", "C15, C16, C21 and C22": "2 H at 1.09 Å (108 to 109° apart), 1 C at 1.51 Å and 1 S at 1.81 to 1.82 Å (C–C–S 113 to 114°)", "O1 and O2": "1 C at 1.22 Å", "S1, S2, S3, S4, S5, S6, S7, S8, S9, S10, S11, S12, S13, S14, S15 and S16": "2 C at 1.72 to 1.82 Å (95 to 101° apart)", "Br1, Br2, Br3 and Br4": "1 Fe at 2.35 to 2.36 Å"}, "lowest_mixture_of_other_formulas": [{"formula": "C", "share_of_atoms": 0.36}, {"formula": "S", "share_of_atoms": 0.269}, {"formula": "(H3O)Br", "space_group": "R3m", "share_of_atoms": 0.175, "formation_energy_eV_per_atom": -0.827, "structure_is_from": "the Materials Project"}, {"formula": "CH4", "space_group": "I-43m", "share_of_atoms": 0.132, "formation_energy_eV_per_atom": -0.258, "structure_is_from": "the Materials Project"}, {"formula": "FeBr3", "space_group": "R-3", "share_of_atoms": 0.047, "formation_energy_eV_per_atom": -0.678, "structure_is_from": "the Materials Project"}, {"formula": "FeS2", "space_group": "Pnnm", "share_of_atoms": 0.018, "formation_energy_eV_per_atom": -0.57, "structure_is_from": "the Materials Project"}], "energy_above_that_mixture_meV_per_atom": 229}, "structure": {"cell": {"a": 6.696, "b": 7.075, "c": 19.273, "alpha": 82.24, "beta": 87.49, "gamma": 79.89}, "sites": [["Fe", "1a", 0.0093, 0.0007, -0.002], ["H", "1a", 0.2532, 0.0565, 0.1531], ["H", "1a", 0.3079, 0.1428, 0.8473], ["H", "1a", 0.3237, 0.5582, 0.0674], ["H", "1a", 0.3467, 0.6032, 0.9337], ["H", "1a", 0.4002, 0.3406, 0.1241], ["H", "1a", 0.4168, 0.4309, 0.8744], ["H", "1a", 0.5249, 0.7321, 0.1366], ["H", "1a", 0.5541, 0.8265, 0.8628], ["H", "1a", 0.6277, 0.9678, 0.1938], ["H", "1a", 0.6717, 0.0872, 0.7918], ["H", "1a", 0.6794, 0.5377, 0.1009], ["H", "1a", 0.7032, 0.6024, 0.8948], ["C", "1a", 0.0058, 0.0232, 0.4289], ["C", "1a", 0.0135, 0.4305, 0.586], ["C", "1a", 0.1931, 0.454, 0.462], ["C", "1a", 0.2067, 0.8984, 0.5448], ["C", "1a", 0.2257, 0.3639, 0.5959], ["C", "1a", 0.2165, 0.9752, 0.41], ["C", "1a", 0.243, 0.4776, 0.3921], ["C", "1a", 0.2468, 0.5279, 0.2566], ["C", "1a", 0.2714, 0.7359, 0.7463], ["C", "1a", 0.2628, 0.8324, 0.6123], ["C", "1a", 0.2783, 0.9903, 0.3401], ["C", "1a", 0.2991, 0.2918, 0.6624], ["C", "1a", 0.3013, 0.03, 0.207], ["C", "1a", 0.3455, 0.176, 0.7923], ["C", "1a", 0.3707, 0.4979, 0.1206], ["C", "1a", 0.392, 0.5846, 0.8796], ["C", "1a", 0.4448, 0.4834, 0.275], ["C", "1a", 0.4682, 0.7007, 0.7239], ["C", "1a", 0.4944, 0.9816, 0.2279], ["C", "1a", 0.5333, 0.1447, 0.7637], ["C", "1a", 0.5564, 0.5753, 0.1383], ["C", "1a", 0.5808, 0.6716, 0.8596], ["O", "1a", 0.8686, 0.0845, 0.3879], ["O", "1a", 0.8856, 0.4401, 0.6331], ["S", "1a", 0.0671, 0.54, 0.3257], ["S", "1a", 0.0897, 0.8241, 0.6819], ["S", "1a", 0.1131, 0.0517, 0.2708], ["S", "1a", 0.1476, 0.2768, 0.7373], ["S", "1a", 0.1463, 0.5753, 0.173], ["S", "1a", 0.1701, 0.7089, 0.831], ["S", "1a", 0.3853, 0.3763, 0.5229], ["S", "1a", 0.3882, 0.8997, 0.4771], ["S", "1a", 0.4948, 0.4411, 0.3643], ["S", "1a", 0.5133, 0.7431, 0.6334], ["S", "1a", 0.5311, 0.9454, 0.3166], ["S", "1a", 0.5532, 0.2087, 0.6749], ["S", "1a", 0.6624, 0.4643, 0.2218], ["S", "1a", 0.6847, 0.6242, 0.7741], ["S", "1a", 0.9579, 0.9855, 0.5219], ["S", "1a", 0.9479, 0.4988, 0.4952], ["Br", "1a", 0.3623, -0.0038, -0.0009], ["Br", "1a", 0.8587, 0.1347, 0.0967], ["Br", "1a", 0.873, 0.1978, 0.8975], ["Br", "1a", 0.9481, 0.6821, 0.0001]], "relaxed_in": "r²SCAN+rVV10", "before_relaxation": {"source": "a measured one from the Crystallography Open Database", "space_group": "P1", "cell": {"a": 6.699, "b": 7.092, "c": 19.579, "alpha": 81.46, "beta": 88.4, "gamma": 80.86}, "sites": [["Fe", "1a", 0, 0, 0], ["H", "1a", 0.268, 0.0493, 0.1584], ["H", "1a", 0.2959, 0.165, 0.8339], ["H", "1a", 0.348, 0.5629, 0.0684], ["H", "1a", 0.36, 0.6259, 0.923], ["H", "1a", 0.4053, 0.3759, 0.1205], ["H", "1a", 0.4114, 0.4808, 0.8706], ["H", "1a", 0.5254, 0.7196, 0.1373], ["H", "1a", 0.5542, 0.8262, 0.8589], ["H", "1a", 0.5985, 0.9829, 0.2006], ["H", "1a", 0.6188, 0.1314, 0.7896], ["H", "1a", 0.6607, 0.5663, 0.1005], ["H", "1a", 0.6784, 0.6306, 0.8905], ["C", "1a", 0.01, 0.02, 0.424], ["C", "1a", 0.02, 0.43, 0.578], ["C", "1a", 0.2, 0.44, 0.456], ["C", "1a", 0.2, 0.9, 0.546], ["C", "1a", 0.22, 0.36, 0.593], ["C", "1a", 0.22, 0.97, 0.41], ["C", "1a", 0.26, 0.47, 0.389], ["C", "1a", 0.26, 0.52, 0.255], ["C", "1a", 0.27, 0.75, 0.746], ["C", "1a", 0.27, 0.83, 0.614], ["C", "1a", 0.27, 0.99, 0.342], ["C", "1a", 0.29, 0.3, 0.658], ["C", "1a", 0.3, 0.02, 0.211], ["C", "1a", 0.32, 0.19, 0.791], ["C", "1a", 0.38, 0.5, 0.12], ["C", "1a", 0.39, 0.6, 0.88], ["C", "1a", 0.46, 0.47, 0.275], ["C", "1a", 0.47, 0.71, 0.727], ["C", "1a", 0.49, 0.98, 0.236], ["C", "1a", 0.51, 0.16, 0.765], ["C", "1a", 0.56, 0.57, 0.14], ["C", "1a", 0.58, 0.67, 0.862], ["O", "1a", 0.86, 0.07, 0.389], ["O", "1a", 0.88, 0.45, 0.619], ["S", "1a", 0.08, 0.53, 0.322], ["S", "1a", 0.09, 0.82, 0.682], ["S", "1a", 0.11, 0.04, 0.273], ["S", "1a", 0.13, 0.29, 0.731], ["S", "1a", 0.16, 0.57, 0.171], ["S", "1a", 0.17, 0.71, 0.83], ["S", "1a", 0.39, 0.38, 0.522], ["S", "1a", 0.39, 0.9, 0.48], ["S", "1a", 0.51, 0.43, 0.363], ["S", "1a", 0.51, 0.75, 0.637], ["S", "1a", 0.53, 0.94, 0.321], ["S", "1a", 0.54, 0.22, 0.677], ["S", "1a", 0.67, 0.46, 0.222], ["S", "1a", 0.68, 0.64, 0.778], ["S", "1a", 0.95, 0.98, 0.522], ["S", "1a", 0.96, 0.5, 0.486], ["Br", "1a", 0.35, 0.01, 0], ["Br", "1a", 0.86, 0.12, 0.098], ["Br", "1a", 0.86, 0.2, 0.901], ["Br", "1a", 0.95, 0.68, 0]]}}, "measured": ["The calculation began from the structure of COD 4318431 (Inorganic Chemistry, 2002, doi:10.1021/ic020143h)."], "notes_on_the_results": {"notes": ["The strongest bonds, judged by their lengths, form separate C₁₁H₆OS₈ and FeBr₄ groups, and the shortest contact between those is H–H at 2.33 Å. That joins two of one kind of part, and not parts of different kinds. Between atoms other than H it is O–S at 2.99 Å.", "The formation energy is relative to ferromagnetic bcc Fe, H₂ molecules, graphite, O₂ molecules, orthorhombic S₈ and solid Br₂.", "The FeS₂ in the mixture lies 7 meV per atom below its usual form, which is in space group Pa-3 (COD 7700358).", "The magnetic order is undecided, since the lowest states are too close to rank with confidence.", "Its Fermi level lies about 0.6 eV above a gap of about 0.4 eV, with 3 electrons between them for every 57 atoms, and about 0.7 eV below a gap of about 0.4 eV, with 6 holes between them for every 57 atoms."]}, "run_times": {"relaxation_and_ground_state": ["The learned potential PET-OMat, first guess at the structure, which DFT may not use (57 atoms): 65 s on 4 vCPUs (AMD EPYC).", "r²SCAN+rVV10 single point, 32 runs: from 30 s (57 atoms, 12 k-points, spin-polarised) to 7.7 min (57 atoms, 48 k-points, spin-polarised, light settings) on 16 vCPUs, summing to 1.8 h.", "r²SCAN+rVV10 relaxation, 8 runs (spin-polarised): from 2.9 min (114 atoms, 56 k-points, 2 steps) to 35 min (57 atoms, 32 k-points, 18 steps) on 16 vCPUs, summing to 89 min.", "r²SCAN+rVV10 single point with band energies, 2 runs (57 atoms, 112 k-points, spin-polarised): 4.5 min (bands at 60 k-points) and 5.2 min (bands at 132 k-points) on 16 vCPUs (AMD EPYC).", "Together these used 55 vCPU-hours."]}}